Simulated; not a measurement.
{"formula": "V12CuAl3", "space_group": "Pmmm", "property": "magnetic ground state among collinear orders", "method": {"name": "r²SCAN", "program": "dft", "known_error": "On metals of V to Ni other than oxides and halides in our tests, it told rightly whether a magnet has a net moment or is an antiferromagnet in 82 of 96, made strong magnets' net moments 14% too large on average, and gave moments to 13 of 22 that have no magnetic order. Its competing phases and elements may have used any of our builds. Put on one zero, their energies agreed within 0.13 meV per atom in nine of ten, but about one magnetic run in fifty ended in another state."}, "notes": ["The moments are spins alone, and a site's is that within a sphere whose radius is about 0.4 of its atom's shortest bond.", "A label such as V1 counts that element's sites, in the structure's order.", "Plain r²SCAN's moments in the antiferromagnetic metals that we tested were about right where the measured ones are large, but 1 to 2 μB too high where those are about 2 μB or less. Plain r²SCAN also gives moments, small or large, to many metals that have no magnetic order."], "caution": "Some of these results are doubtful; see the notes after them.", "structure": {"cell": {"a": 4.773, "b": 4.781, "c": 9.566}, "sites": [["V", "2m", 0, 0.2535, 0], ["V", "2n", 0, 0.2479, 0.5], ["V", "2s", 0.5, 0, 0.1188], ["V", "2s", 0.5, 0, 0.3692], ["V", "4x", 0.251, 0.5, 0.2467], ["Cu", "1f", 0.5, 0.5, 0], ["Al", "1h", 0.5, 0.5, 0.5], ["Al", "2q", 0, 0, 0.2498]], "relaxed_in": "r²SCAN", "starting_structure": "a calculated one from the Alexandria database"}, "values": {"magnetic_order": "antiferromagnetic", "kind_of_order_is_decided_in_this_method": true, "net_moment_μB_per_formula_unit": 0.0, "site_moments_μB": {"V1": [1.04, -1.04], "V2": [0.83, -0.83], "V3": [0.67, -0.67], "V4": [0.91, -0.91], "V5": [0.33, -0.33]}, "list_of_orders": [{"order": "the ground state's order (spins opposed in all of the V3–V3 pairs at 2.27 Å, all of the V1–V1 pairs at 2.31 Å, all of the V5–V5 pairs at 2.45 Å, half of the V1–V5 pairs at 2.91 Å and all of the V1–V2 pairs at 4.78 Å)", "energy_meV_per_magnetic_atom": -12.1}, {"order": "spins opposed in all of the V3–V3 pairs at 2.27 Å, all of the V1–V1 pairs at 2.31 Å, all of the V5–V5 pairs at 2.45 Å, half of the V1–V5 pairs at 2.91 Å and none of the V1–V2 pairs at 4.78 Å", "energy_meV_per_magnetic_atom": -10.5}, {"order": "spins opposed in all of the V3–V3 pairs at 2.27 Å, all of the V1–V1 pairs at 2.31 Å and all of the V1–V2 pairs at 4.78 Å (0.4 to 1.1 μB on only 2/3 of the V)", "energy_meV_per_magnetic_atom": -9.7}, {"order": "parallel spins (0.2 to 0.6 μB on V)", "energy_meV_per_magnetic_atom": 0}]}, "ground_state": {"method": "r²SCAN", "program": "dft", "energy_above_hull_meV_per_atom": 84}, "notes_on_the_results": {"notes": ["By their coarse meshes of k-points, the list's energies can be several meV off.", "Spins are opposed in all of the V3–V3 pairs at 2.27 Å and in all of the V1–V1 pairs at 2.36 Å.", "This is the lowest state found from 52 collinear starts. The list's distances and energies, per magnetic atom, are from rougher runs with fewer k-points, on the structure relaxed from parallel spins. With the two compared states relaxed and with the full k-points, this state lies 16.8 meV per magnetic atom below parallel spins. The list leaves out further states, from −9.2 up. The atoms that count as magnetic here are 2/3 of the V.", "In its magnetic order, a distortion shifts atoms by up to 0.03 Å, which is averaged out in the structure that is given."]}}